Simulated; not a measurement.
{"material": "amorphous Nb₀.₈Ba₀.₂O₂.₂ on monolayer WS₂", "family": "amorphous insulators on monolayer channels", "design": {"channel": "WS2", "host": "Nb", "guest": "Ba", "share": 0.2, "nitrogen": 0}, "what": "one periodic stack of amorphous Nb₀.₈Ba₀.₂O₂.₂ and monolayer WS₂, with two interfaces", "formula": "Ba7Nb28W12H8O81S24", "method": "A stack is periodic, with one perfect trigonal prismatic sheet of 12 formula units between the two faces of a film of the insulator. The film was melted and quenched alone by the learned potential PET-MAD, with every mass set to 25 u, and four hydrogens on each face, which extra anions balance (two H₂O in an oxide). Restraints kept it within 21 Å, the anions apart, and each hydrogen on an anion near its face. That potential, with D3's dispersion, laid the sheet on the film and set the stack's height. Then r²SCAN+rVV10 relaxed its atoms for up to about eight steps at Γ, and r²SCAN at one other k-point lined up the sheet and the film's middle by the potentials at their atoms. The insulator's edges are medians over 6 cells of the glass alone, which PET-MAD quenched and r²SCAN relaxed. They are from PBE0 with 1/ε∞ of exact exchange, in one snapshot of PET-MAD's zero-point and 300 K vibrations. The sheet is cut from the 2H crystal, as r²SCAN+rVV10 relaxes that. Its edges are the free sheet's in HSE06, each moved as spin–orbit coupling moves r²SCAN's. The code is our DFT code, but for the crystal, the spin–orbit shifts and the glass's ε∞, which are VASP's.", "check_against_measurements": {"summary": "This method failed its check, against 20 barriers for holes by photoemission on MoS₂ and WS₂ of one or more layers. A change of insulator was 1.31 eV off (root mean square), where 0.5 was allowed and predicting no change gives 1.28. The values were 1.0 eV off, and the worst, one each of TiO₂ and ZnO, 2.5 eV. Three changes of channel on silica were 0.95 eV off, against 0.57. Six conduction edges by internal photoemission were from 0.4 eV too low to 1.4 eV too high. These figures are from before hydrogen was tethered to the anions in the melt. The channel's gap, which the barrier for electrons subtracts, is unchecked, as are the density, the permittivity and the bonds.", "properties": {}}, "caveats": ["The barriers rest on the dipoles of the film's faces, which the potential and the assumed amount of hydrogen set, and the standard errors leave that out. The potential feels no long-range field, and nothing keeps a film unpolarised. So a stack's barriers are for the film's middle, between faces whose own can differ by 2 eV. An insulator that is grown on a sheet may meet it quite differently, and its screening of the sheet's gap isn't included.", "A stack has a gap if r²SCAN gives it over 0.3 eV at its one k-point. The others are averaged in, and the mean is unsound if they are the majority.", "By our own rule, a cell is partly crystallised if its cations' strongest Bragg peak is over half a perfect crystal's. Glassy ones have 0.15 to 0.4 of it, and some lie between.", "The hybrid's gaps of these glasses can miss those of real films by about 2 eV either way. Silica's is 9.9 eV against a measured 8.9 (Afanas'ev and Stesmans, 2000).", "The quick quench leaves defects in some films, such as molecules of water, or silicon with under four anions."], "this_stack": {"electron_barrier_ev": 0.348, "hole_barrier_ev": 3.008, "r2scan_gap_at_one_k_point_ev": 1.62}, "mean_of_all_stacks": {"electron_barrier_ev": 0.543, "hole_barrier_ev": 2.809, "percent_with_a_gap": 100.0}, "partly_crystallised": false, "strongest_bragg_peak_of_the_cations": 0.256, "closest_pair_across_without_hydrogen": {"atoms": "S–O", "angstrom": 2.9}, "hydrogens_on_no_anion": 0, "oxygens_with_two_or_more_hydrogens": 1, "quench_ps": 14.7, "structure_from_learned_potential": {"lattice_angstrom": [[10.97, 0.0, 0.0], [-5.485, 9.5, 0.0], [0.0, 0.0, 27.708]], "sites_fractional": [["W", 0.1639, 0.6524, 0.0634], ["S", 0.8314, 0.3197, 0.0069], ["S", 0.8306, 0.319, 0.1194], ["W", 0.3301, 0.9848, 0.0626], ["S", 0.9971, 0.6534, 0.0076], ["S", 0.9977, 0.653, 0.1198], ["W", 0.1639, 0.1526, 0.0638], ["S", 0.8307, 0.8191, 0.0075], ["S", 0.8299, 0.8185, 0.1201], ["W", 0.331, 0.4863, 0.0638], ["S", 0.9975, 0.1521, 0.0077], ["S", 0.9975, 0.1534, 0.1201], ["W", 0.4976, 0.8191, 0.0634], ["S", 0.1644, 0.4861, 0.0073], ["S", 0.1639, 0.4864, 0.12], ["W", 0.4969, 0.3186, 0.0629], ["S", 0.1628, 0.9857, 0.0073], ["S", 0.1654, 0.9861, 0.1198], ["W", 0.6639, 0.6524, 0.0637], ["S", 0.3298, 0.3193, 0.0072], ["S", 0.3318, 0.3196, 0.1198], ["W", 0.8308, 0.9859, 0.0639], ["S", 0.4974, 0.6522, 0.0073], ["S", 0.4979, 0.6532, 0.12], ["W", 0.664, 0.1523, 0.0631], ["S", 0.3304, 0.818, 0.0067], ["S", 0.3304, 0.8191, 0.1191], ["W", 0.8311, 0.4858, 0.0634], ["S", 0.4975, 0.1523, 0.0063], ["S", 0.4959, 0.1512, 0.1183], ["W", 0.9972, 0.8194, 0.0638], ["S", 0.6645, 0.4863, 0.0071], ["S", 0.6635, 0.4843, 0.1192], ["W", 0.9977, 0.3193, 0.0634], ["S", 0.6645, 0.9857, 0.007], ["S", 0.6636, 0.9865, 0.1197], ["Nb", 0.4066, 0.6924, 0.5161], ["O", 0.8582, 0.0235, 0.5316], ["O", 0.7916, 0.7495, 0.7465], ["Nb", 0.1056, 0.7382, 0.5448], ["Nb", 0.5176, 0.3654, 0.719], ["O", 0.9675, 0.86, 0.2319], ["O", 0.0724, 0.287, 0.5771], ["O", 0.9431, 0.2483, 0.4488], ["O", 0.6586, 0.6832, 0.4449], ["O", 0.3314, 0.3308, 0.7166], ["O", 0.6795, 0.5721, 0.2269], ["Nb", 0.6985, 0.5009, 0.4283], ["O", 0.7892, 0.1212, 0.3581], ["O", 0.8289, 0.2819, 0.6704], ["O", 0.4014, 0.6957, 0.6791], ["Nb", 0.4738, 0.5979, 0.4002], ["O", 0.7998, 0.7416, 0.5268], ["O", 0.2667, 0.8972, 0.7388], ["O", 0.6706, 0.6141, 0.608], ["O", 0.3345, 0.0717, 0.5073], ["O", 0.5274, 0.2455, 0.6686], ["Nb", 0.746, 0.5621, 0.5514], ["O", 0.7148, 0.4226, 0.3027], ["O", 0.262, 0.7433, 0.5119], ["Nb", 0.5966, 0.9671, 0.3665], ["Nb", 0.7093, 0.2572, 0.6216], ["O", 0.938, 0.5505, 0.229], ["O", 0.7026, 0.0394, 0.6183], ["O", 0.1572, 0.4349, 0.7062], ["O", 0.3089, 0.441, 0.6193], ["O", 0.4373, 0.3327, 0.5598], ["Nb", 0.0208, 0.6316, 0.8377], ["O", 0.487, 0.976, 0.3158], ["Ba", 0.6623, 0.1488, 0.4837], ["O", 0.6823, 0.8234, 0.6666], ["Ba", 0.8923, 0.3964, 0.3583], ["O", 0.1315, 0.508, 0.409], ["Nb", 0.276, 0.0007, 0.7982], ["Nb", 0.2609, 0.3531, 0.551], ["O", 0.0171, 0.3133, 0.9124], ["Ba", 0.0425, 0.1689, 0.7254], ["Nb", 0.3335, 0.4998, 0.6808], ["Nb", 0.3746, 0.1441, 0.5685], ["O", 0.1051, 0.8421, 0.4766], ["Nb", 0.1365, 0.3726, 0.4437], ["O", 0.3625, 0.6383, 0.2315], ["O", 0.9614, 0.9777, 0.4517], ["O", 0.1938, 0.2186, 0.4972], ["O", 0.7417, 0.5168, 0.7027], ["O", 0.3471, 0.4243, 0.4277], ["Nb", 0.7373, 0.449, 0.2384], ["O", 0.9596, 0.0512, 0.6353], ["O", 0.486, 0.9813, 0.2111], ["Nb", 0.1607, 0.0289, 0.467], ["O", 0.6065, 0.849, 0.2663], ["O", 0.4488, 0.787, 0.585], ["O", 0.7567, 0.4387, 0.6049], ["Nb", 0.7376, 0.6881, 0.6684], ["O", 0.2022, 0.4635, 0.5062], ["O", 0.2862, 0.7094, 0.3078], ["O", 0.6026, 0.4309, 0.7812], ["O", 0.0552, 0.6048, 0.9026], ["O", 0.9333, 0.7874, 0.6536], ["O", 0.497, 0.9835, 0.4147], ["O", 0.5372, 0.5483, 0.697], ["Nb", 0.1025, 0.6614, 0.2706], ["O", 0.7357, 0.9668, 0.4313], ["O", 0.9753, 0.1522, 0.8213], ["O", 0.0069, 0.4472, 0.8245], ["O", 0.4328, 0.549, 0.5379], ["O", 0.4092, 0.6859, 0.4466], ["O", 0.6586, 0.3221, 0.415], ["O", 0.1527, 0.0588, 0.8026], ["O", 0.6282, 0.2691, 0.2094], ["O", 0.1396, 0.6909, 0.6024], ["O", 0.2742, 0.3418, 0.2678], ["Nb", 0.4406, 0.8374, 0.2607], ["O", 0.2376, 0.0553, 0.4089], ["O", 0.5438, 0.1442, 0.577], ["O", 0.5681, 0.7841, 0.364], ["Nb", 0.8915, 0.1317, 0.5836], ["O", 0.5927, 0.5208, 0.3752], ["Nb", 0.7871, 0.5968, 0.7714], ["O", 0.9262, 0.9626, 0.3506], ["Nb", 0.5398, 0.8618, 0.6411], ["O", 0.8491, 0.6285, 0.8409], ["O", 0.421, 0.0836, 0.845], ["O", 0.4145, 0.1591, 0.75], ["Ba", 0.3612, 0.2684, 0.3453], ["O", 0.5986, 0.8457, 0.5099], ["O", 0.0261, 0.6993, 0.3217], ["Ba", 0.0133, 0.5542, 0.6771], ["O", 0.4901, 0.9779, 0.6781], ["O", 0.1699, 0.038, 0.6896], ["Nb", 0.7595, 0.8556, 0.481], ["O", 0.7337, 0.1979, 0.8686], ["Nb", 0.36, 0.0384, 0.6914], ["O", 0.0776, 0.8882, 0.5674], ["O", 0.8196, 0.2561, 0.5668], ["O", 0.6524, 0.4544, 0.4987], ["O", 0.3718, 0.5285, 0.3402], ["O", 0.0856, 0.4646, 0.2827], ["Nb", 0.2734, 0.5017, 0.2801], ["O", 0.1095, 0.2333, 0.3877], ["Nb", 0.9233, 0.0775, 0.3942], ["O", 0.296, 0.0005, 0.624], ["O", 0.966, 0.6091, 0.7661], ["O", 0.9237, 0.5834, 0.5338], ["Ba", 0.7604, 0.7384, 0.3026], ["O", 0.22, 0.8161, 0.235], ["Nb", 0.9331, 0.276, 0.8578], ["Ba", 0.2154, 0.7803, 0.4001], ["O", 0.1713, 0.8127, 0.8296], ["O", 0.8793, 0.597, 0.4143], ["Nb", 0.0843, 0.9786, 0.6282], ["O", 0.207, 0.1573, 0.5922], ["H", 0.9271, 0.8189, 0.201], ["H", 0.5903, 0.1679, 0.2137], ["H", 0.3981, 0.976, 0.2023], ["H", 0.0658, 0.8863, 0.2296], ["H", 0.0388, 0.1132, 0.8256], ["H", 0.0632, 0.538, 0.9231], ["H", 0.6876, 0.1693, 0.8995], ["H", 0.5221, 0.14, 0.8425]]}, "structure_after_r2scan": {"lattice_angstrom": [[10.97, 0.0, 0.0], [-5.485, 9.5, 0.0], [0.0, 0.0, 27.708]], "sites_fractional": [["W", 0.1402, 0.6354, 0.0609], ["S", 0.8079, 0.3021, 0.0037], ["S", 0.8077, 0.3013, 0.1169], ["W", 0.3067, 0.9677, 0.0597], ["S", 0.9731, 0.6355, 0.0045], ["S", 0.9733, 0.6354, 0.1175], ["W", 0.1408, 0.1354, 0.0605], ["S", 0.8072, 0.8019, 0.0041], ["S", 0.8067, 0.802, 0.1173], ["W", 0.3078, 0.469, 0.0609], ["S", 0.974, 0.1351, 0.004], ["S", 0.9745, 0.1355, 0.1173], ["W", 0.4741, 0.8017, 0.0606], ["S", 0.1417, 0.4701, 0.0046], ["S", 0.1406, 0.4687, 0.1177], ["W", 0.4737, 0.3016, 0.0601], ["S", 0.1396, 0.9683, 0.0036], ["S", 0.1416, 0.969, 0.1171], ["W", 0.6405, 0.6348, 0.0607], ["S", 0.307, 0.3024, 0.0038], ["S", 0.3079, 0.3018, 0.1173], ["W", 0.8076, 0.969, 0.0607], ["S", 0.4742, 0.6349, 0.004], ["S", 0.4745, 0.6355, 0.1175], ["W", 0.6405, 0.1351, 0.0603], ["S", 0.3068, 0.8004, 0.0036], ["S", 0.3071, 0.8017, 0.1168], ["W", 0.807, 0.4683, 0.0607], ["S", 0.4741, 0.1351, 0.0032], ["S", 0.4721, 0.1336, 0.1159], ["W", 0.9738, 0.8022, 0.0608], ["S", 0.641, 0.4687, 0.0038], ["S", 0.6399, 0.4674, 0.1171], ["W", 0.9746, 0.302, 0.0605], ["S", 0.6408, 0.9682, 0.0038], ["S", 0.6407, 0.969, 0.1172], ["Nb", 0.4191, 0.6942, 0.5168], ["O", 0.8676, 0.033, 0.5316], ["O", 0.8075, 0.7701, 0.7426], ["Nb", 0.1279, 0.7601, 0.5446], ["Nb", 0.5287, 0.3827, 0.7202], ["O", 0.962, 0.847, 0.2305], ["O", 0.0786, 0.2941, 0.5771], ["O", 0.9525, 0.2537, 0.4468], ["O", 0.6721, 0.6863, 0.4487], ["O", 0.3396, 0.3449, 0.7148], ["O", 0.6635, 0.5474, 0.2348], ["Nb", 0.7156, 0.5089, 0.4318], ["O", 0.7931, 0.1157, 0.3566], ["O", 0.8353, 0.286, 0.6692], ["O", 0.413, 0.7105, 0.6809], ["Nb", 0.4888, 0.5986, 0.4022], ["O", 0.8199, 0.7572, 0.531], ["O", 0.2839, 0.92, 0.7424], ["O", 0.671, 0.612, 0.6091], ["O", 0.3596, 0.0805, 0.5016], ["O", 0.5416, 0.2616, 0.6718], ["Nb", 0.7646, 0.5768, 0.5544], ["O", 0.6883, 0.3736, 0.3061], ["O", 0.2697, 0.7398, 0.5139], ["Nb", 0.5981, 0.9639, 0.3605], ["Nb", 0.7122, 0.2616, 0.6217], ["O", 0.9187, 0.5182, 0.2327], ["O", 0.7072, 0.0482, 0.6181], ["O", 0.1654, 0.4503, 0.7054], ["O", 0.3164, 0.459, 0.6182], ["O", 0.4379, 0.3271, 0.5572], ["Nb", 0.0318, 0.652, 0.8367], ["O", 0.4541, 0.9615, 0.3201], ["Ba", 0.6552, 0.1401, 0.4844], ["O", 0.6916, 0.834, 0.6635], ["Ba", 0.8947, 0.3902, 0.3619], ["O", 0.147, 0.5092, 0.4067], ["Nb", 0.2853, 0.0258, 0.8007], ["Nb", 0.2722, 0.3583, 0.5518], ["O", 0.0282, 0.3308, 0.91], ["Ba", 0.0504, 0.1826, 0.726], ["Nb", 0.3416, 0.5127, 0.6804], ["Nb", 0.3653, 0.1349, 0.566], ["O", 0.1189, 0.846, 0.4758], ["Nb", 0.1469, 0.3733, 0.4422], ["O", 0.3964, 0.6446, 0.2376], ["O", 0.973, 0.9801, 0.4524], ["O", 0.2031, 0.215, 0.5003], ["O", 0.7529, 0.5322, 0.7028], ["O", 0.3605, 0.424, 0.4288], ["Nb", 0.7179, 0.4197, 0.2427], ["O", 0.967, 0.0586, 0.6349], ["O", 0.4604, 0.9676, 0.2137], ["Nb", 0.1762, 0.0342, 0.4664], ["O", 0.6139, 0.8856, 0.2806], ["O", 0.4571, 0.7934, 0.5858], ["O", 0.7712, 0.4479, 0.607], ["Nb", 0.747, 0.6995, 0.6672], ["O", 0.2152, 0.4638, 0.5059], ["O", 0.2822, 0.6935, 0.3085], ["O", 0.6167, 0.4537, 0.7816], ["O", 0.0662, 0.6194, 0.9006], ["O", 0.9397, 0.7942, 0.6457], ["O", 0.5113, 0.984, 0.4122], ["O", 0.5467, 0.5632, 0.6977], ["Nb", 0.0907, 0.629, 0.2696], ["O", 0.7477, 0.9686, 0.4318], ["O", 0.9663, 0.1628, 0.8197], ["O", 0.9996, 0.4579, 0.8235], ["O", 0.4478, 0.5529, 0.5384], ["O", 0.4205, 0.6857, 0.4485], ["O", 0.6641, 0.3267, 0.4184], ["O", 0.1572, 0.0779, 0.8018], ["O", 0.61, 0.2521, 0.2073], ["O", 0.1593, 0.7304, 0.6054], ["O", 0.2951, 0.3412, 0.2694], ["Nb", 0.4329, 0.8318, 0.2644], ["O", 0.2476, 0.0578, 0.4074], ["O", 0.5387, 0.1488, 0.5797], ["O", 0.5714, 0.7817, 0.3675], ["Nb", 0.8987, 0.1419, 0.5835], ["O", 0.6168, 0.5338, 0.3769], ["Nb", 0.8004, 0.6187, 0.771], ["O", 0.9288, 0.9544, 0.3518], ["Nb", 0.5459, 0.8725, 0.6416], ["O", 0.8638, 0.6561, 0.8396], ["O", 0.4188, 0.1136, 0.8503], ["O", 0.4229, 0.1811, 0.7526], ["Ba", 0.4005, 0.2745, 0.3458], ["O", 0.6093, 0.8518, 0.5108], ["O", 0.0178, 0.6688, 0.3213], ["Ba", 0.017, 0.5641, 0.6741], ["O", 0.502, 0.9945, 0.6797], ["O", 0.171, 0.0436, 0.6917], ["Nb", 0.7737, 0.8646, 0.482], ["O", 0.735, 0.2138, 0.8751], ["Nb", 0.3746, 0.0563, 0.694], ["O", 0.14, 0.9433, 0.5618], ["O", 0.8201, 0.2603, 0.5658], ["O", 0.6725, 0.4675, 0.5025], ["O", 0.3882, 0.5252, 0.3417], ["O", 0.0952, 0.4485, 0.2818], ["Nb", 0.2891, 0.497, 0.2823], ["O", 0.1189, 0.2309, 0.3889], ["Nb", 0.9308, 0.0762, 0.3936], ["O", 0.3066, 0.0143, 0.6287], ["O", 0.9771, 0.6278, 0.7648], ["O", 0.9461, 0.603, 0.5389], ["Ba", 0.7523, 0.7443, 0.2987], ["O", 0.2104, 0.7846, 0.2336], ["Nb", 0.9311, 0.2897, 0.8582], ["Ba", 0.2205, 0.7812, 0.3954], ["O", 0.1808, 0.8331, 0.8296], ["O", 0.8965, 0.5949, 0.4182], ["Nb", 0.0986, 0.994, 0.6293], ["O", 0.2218, 0.1782, 0.599], ["H", 0.9337, 0.7884, 0.2018], ["H", 0.566, 0.1491, 0.2108], ["H", 0.3625, 0.9347, 0.2047], ["H", 0.0613, 0.8793, 0.2327], ["H", 0.0303, 0.1273, 0.8275], ["H", 0.0788, 0.5528, 0.9197], ["H", 0.7061, 0.2075, 0.9084], ["H", 0.5187, 0.1472, 0.8534]]}, "definitions": "The barrier for holes is the channel's valence edge less the insulator's, and that for electrons is the insulator's conduction edge less the channel's. By our own rule, the glass's valence edge passes over one filled level for every 20 anions, which in oxides usually puts it 0.2 to 0.7 eV under the highest, and with nitrogen can put it further. Its conduction edge passes over up to as many empty levels that are spread over fewer than ten atoms.", "run_times": ["r²SCAN and HSE06 on the channel in our DFT code, 2 runs (3 to 12 atoms): 22 to 28 s each on 16 vCPUs (AMD EPYC, Intel Xeon).", "melt, quench and vibrations of the glass with PET-MAD, 6 runs (96 atoms): 2,030 to 2,293 s each on 4 vCPUs (AMD EPYC).", "r²SCAN relaxation of the glass in our DFT code, 6 runs (96 atoms): 212 to 888 s each on 16 vCPUs (AMD EPYC, Intel Xeon).", "levels of the glass in our DFT code, once with HSE06 and twice with dielectric-dependent PBE0, 6 runs (96 atoms): 299 to 425 s each on 16 vCPUs (AMD EPYC).", "melt and quench of the film with PET-MAD, 16 runs (124 atoms): 1,020 to 2,087 s each on 4 vCPUs (AMD EPYC, Intel Xeon).", "relaxation of the sheet on the film with PET-MAD and D3, 16 runs (160 atoms): 394 to 878 s each on 4 vCPUs (AMD EPYC).", "r²SCAN+rVV10 relaxation of the stack in our DFT code, 16 runs (160 atoms): 66 to 257 s each on 16 vCPUs (AMD EPYC, Intel Xeon)."]}